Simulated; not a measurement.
{"formula": "NiTa2O6", "space_group": "P321", "property": "magnetic ground state among collinear orders", "method": {"name": "r²SCAN+U (U = 2.4 eV on Ni)", "program": "dft", "known_error": "On oxides and halides with a U in our tests, it told rightly whether a magnet has a net moment or is an antiferromagnet in 158 of 184, missed measured ordered moments by 0.3 μB on average, and gave an order to 10 of 11 that really have none. Its competing phases and elements may have used one too. Put on one zero, their energies agreed within 0.13 meV per atom in nine of ten, but about one magnetic run in fifty ended in another state."}, "notes": ["The moments are spins alone, and a site's is that within a sphere whose radius is about 0.4 of its atom's shortest bond.", "A label such as Ni1 counts that element's sites, in the structure's order.", "The values with spin–orbit coupling rest on a further run, with no atom moved and the spins started along c. All the others leave it out.", "In our tests on oxides of divalent Mn or Ni, the gap in r²SCAN with a U was mostly too narrow, by up to 1.8 eV.", "With spin–orbit coupling a gap in r²SCAN+U is usually too narrow, so it needn't be nearer the real one than the gap without."], "caution": "Some of these results are doubtful; see the notes after them.", "structure": {"cell": {"a": 8.646, "c": 4.571}, "sites": [["Ni", "1a", 0, 0, 0], ["Ni", "2d", "1/3", "2/3", 0.4952], ["Ta", "3e", 0.6376, 0, 0], ["Ta", "3f", 0.3034, 0, 0.5], ["O", "6g", 0.1021, 0.5427, 0.7385], ["O", "6g", 0.1103, 0.8796, 0.7643], ["O", "6g", 0.2118, 0.7793, 0.2572]], "relaxed_in": "r²SCAN+U (U = 2.4 eV on Ni)", "starting_structure": "a calculated one from the Alexandria database"}, "values": {"magnetic_order": "ferrimagnetic", "kind_of_order_is_decided_in_this_method": false, "net_moment_μB_per_formula_unit": 0.67, "magnetisation_T": 0.079, "site_moments_μB": {"Ni1": 1.69, "Ni2": [1.69, -1.69], "O1": [0.03, -0.03], "O2": 0.03, "O3": [0.03, -0.03]}, "with_spin_orbit": {"sizes_of_spin_moments_μB": {"Ni": 1.69}, "net_spin_moment_μB_per_formula_unit": 0.67}, "without_it_on_the_same_k_points": {"sizes_of_spin_moments_μB": {"Ni": 1.69}, "net_spin_moment_μB_per_formula_unit": 0.67}, "list_of_orders": [{"order": "spins opposed in all of the Ni1–Ni1 pairs at 4.57 Å, none of the Ni2–Ni2 pairs at 4.99 Å and half of the Ni1–Ni2 pairs at 5.48 Å", "energy_meV_per_magnetic_atom": -1.3}, {"order": "spins opposed in all of the Ni1–Ni1 pairs at 4.57 Å, 1/3 of the Ni2–Ni2 pairs at 4.99 Å and 2/3 of the Ni1–Ni2 pairs at 5.48 Å", "energy_meV_per_magnetic_atom": -1.3}, {"order": "spins opposed in all of the Ni1–Ni1 pairs at 4.57 Å, 1/3 of the Ni2–Ni2 pairs at 4.99 Å and 1/3 of the Ni1–Ni2 pairs at 5.48 Å", "energy_meV_per_magnetic_atom": -1.3}, {"order": "the ground state's order (spins opposed in none of the Ni1–Ni1 pairs at 4.57 Å, all of the Ni2–Ni2 pairs at 4.99 Å and half of the Ni1–Ni2 pairs at 5.48 Å)", "energy_meV_per_magnetic_atom": -0.6}, {"order": "parallel spins", "energy_meV_per_magnetic_atom": 0}]}, "ground_state": {"method": "r²SCAN+U", "program": "dft", "energy_above_hull_meV_per_atom": 0}, "notes_on_the_results": {"notes": ["By their coarse meshes of k-points, the list's energies can be several meV off.", "The magnetic order is undecided, since the lowest states are too close to rank with confidence. One of them has opposed spins and no net moment, and the values are for another. Spins are parallel out to 4.57 Å, and opposed in all of the Ni2–Ni2 pairs at 4.99 Å and in half of the Ni1–Ni2 pairs at 5.48 Å.", "No state is clearly lower than this one, of those found from 11 collinear starts. The list's distances and energies, per Ni, are from rougher runs with fewer k-points, on the structure relaxed from parallel spins. With the full k-points, and relaxed only where that promised a gain, this state lies 0.6 meV per Ni below parallel spins. Relaxing this order promised next to no gain, so its structure is the one to which the parallel start relaxed. The gap depends on the order: in r²SCAN+U and on the same k-points, another state, with opposed spins and no net moment, has a gap that is 0.12 eV wider. In the rougher runs, an opposed order at −1.2 meV per Ni has a gap in r²SCAN+U that is 0.23 eV wider than parallel spins'. The list leaves out further states, from −1.2 up."]}}